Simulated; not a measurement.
{"material": "amorphous B₂Ti₂O₇ on GaN", "family": "amorphous insulators on GaN and silicon carbide", "design": {"channel": "GaN", "host": "B", "guest": "Ti", "share": 0.5, "nitrogen": 0}, "what": "one periodic stack of amorphous B₂Ti₂O₇ and GaN(0001), with two interfaces", "formula": "Ga120Ti22B22H18N120O86", "method": "Quenched from the melt with the learned potential PET-MAD, and partly relaxed in r²SCAN with the channel's inner planes held. The barriers use this stack's line-up, HSE06 edges for the channel, and dielectric-dependent PBE0 edges for the vibrating glass. The channel is two mirrored halves, whose backs are capped with hydrogen and face each other across a gap.", "check_against_measurements": {"summary": "Barriers for holes were compared with 18 photoemission values from three groups, mostly of simple oxides on GaN. A change of insulator within one group's values was 0.63 eV off, against 1.03 eV for predicting no change, but among the metal oxides alone it was hardly better than predicting no change. Barriers for electrons failed the same check (1.6 eV off, no better than no change), and oxynitrides, the interface's own dipole and the other properties are unchecked.", "properties": {"barrier for holes": {"bar": "missed, with an error in a change of 0.63 eV, where 0.5 was allowed and predicting no change gives 1.03", "least_change_taken_as_resolved": "0.65 eV"}}, "failed": {"barrier for electrons": "an error in a change of 1.63 eV, against a bar of 0.50 and 1.60 for predicting no change"}}, "known_limit": "Against 12 measured cases on GaN and SiC, ten of this method's conduction edges were within about 0.8 eV, as often high as low. MgO's was about 3 eV too low, and that of an oxide of Al and Ti 1.5 eV too high. So a change in the barrier for electrons between insulators was no better than predicting none.", "caveats": ["By our own rule, a cell is partly crystallised if its cations' strongest Bragg peak is over half a perfect crystal's. Glassy ones have 0.15 to 0.4 of it, and some lie between.", "The hybrid's gaps of these glasses can miss those of real films by about 2 eV either way. Silica's is 9.9 eV against a measured 8.9 (Afanas'ev and Stesmans, 2000), and MgO's barriers on GaN are 2.3 eV for holes and 0.1 for electrons, against a measured 1.2 and 2.8 (Supardan and colleagues, 2019)."], "against_photoemission": "This very pair wasn't compared. In the check's TiO₂ on GaN, the insulator's conduction edge over the channel's valence edge is 0.53 eV above one group's measured value, and the barrier for holes is 0.34 eV above one group's measured value. This design may miss by another amount.", "quench_ps": 13.8, "partly_crystallised": false, "strongest_bragg_peak_of_the_cations": 0.183, "barriers_ev": {"electrons": 1.526, "holes": 1.492}, "r2scan_gap_at_one_k_point_ev": 2.207, "largest_force_left_ev_angstrom": 0.643, "structure_from_learned_potential": {"lattice_angstrom": [[9.567, 5.524, 0.0], [-9.567, 5.524, 0.0], [0.0, 0.0, 47.015]], "sites_fractional": [["Ga", 0.0006, 0.5016, 0.5985], ["Ga", 0.1658, 0.8352, 0.5971], ["Ga", 0.9976, 0.9968, 0.5928], ["Ga", 0.1577, 0.3272, 0.596], ["Ga", 0.3354, 0.6702, 0.5973], ["Ga", 0.3328, 0.1684, 0.5966], ["Ga", 0.5011, 0.5022, 0.5964], ["Ga", 0.6652, 0.8344, 0.5995], ["Ga", 0.4979, 0.9975, 0.5961], ["Ga", 0.6627, 0.3324, 0.5948], ["Ga", 0.8351, 0.6699, 0.5966], ["Ga", 0.8287, 0.1742, 0.5989], ["N", 0.1679, 0.668, 0.5842], ["N", 0.3322, 0.0013, 0.5833], ["N", 0.1649, 0.1649, 0.5815], ["N", 0.3282, 0.498, 0.5847], ["N", 0.5017, 0.8316, 0.5828], ["N", 0.4969, 0.3356, 0.5827], ["N", 0.6681, 0.6711, 0.5834], ["N", 0.8299, 0.0041, 0.5852], ["N", 0.6618, 0.1638, 0.5822], ["N", 0.8341, 0.5021, 0.584], ["N", 0.0011, 0.832, 0.5814], ["N", 0.9952, 0.3347, 0.5831], ["Ga", 0.1667, 0.6666, 0.5422], ["Ga", 0.333, 0.0001, 0.5418], ["Ga", 0.1671, 0.1667, 0.5408], ["Ga", 0.3325, 0.4999, 0.5422], ["Ga", 0.5007, 0.8329, 0.5417], ["Ga", 0.4993, 0.3335, 0.5414], ["Ga", 0.6673, 0.6681, 0.542], ["Ga", 0.8314, 0.0007, 0.5424], ["Ga", 0.6662, 0.1657, 0.5414], ["Ga", 0.8343, 0.5008, 0.542], ["Ga", 0.0005, 0.8325, 0.5407], ["Ga", 0.9986, 0.3333, 0.5419], ["N", 0.0, 0.5, 0.5279], ["N", 0.1667, 0.8333, 0.5279], ["N", 0.0, 0.0, 0.5279], ["N", 0.1667, 0.3333, 0.5279], ["N", 0.3333, 0.6667, 0.5279], ["N", 0.3333, 0.1667, 0.5279], ["N", 0.5, 0.5, 0.5279], ["N", 0.6667, 0.8333, 0.5279], ["N", 0.5, 0.0, 0.5279], ["N", 0.6667, 0.3333, 0.5279], ["N", 0.8333, 0.6667, 0.5279], ["N", 0.8333, 0.1667, 0.5279], ["Ga", 0.0, 0.5, 0.4863], ["Ga", 0.1667, 0.8333, 0.4863], ["Ga", 0.0, 0.0, 0.4863], ["Ga", 0.1667, 0.3333, 0.4863], ["Ga", 0.3333, 0.6667, 0.4863], ["Ga", 0.3333, 0.1667, 0.4863], ["Ga", 0.5, 0.5, 0.4863], ["Ga", 0.6667, 0.8333, 0.4863], ["Ga", 0.5, 0.0, 0.4863], ["Ga", 0.6667, 0.3333, 0.4863], ["Ga", 0.8333, 0.6667, 0.4863], ["Ga", 0.8333, 0.1667, 0.4863], ["N", 0.1667, 0.6667, 0.4727], ["N", 0.3333, 1.0, 0.4727], ["N", 0.1667, 0.1667, 0.4727], ["N", 0.3333, 0.5, 0.4727], ["N", 0.5, 0.8333, 0.4727], ["N", 0.5, 0.3333, 0.4727], ["N", 0.6667, 0.6667, 0.4727], ["N", 0.8333, 1.0, 0.4727], ["N", 0.6667, 0.1667, 0.4727], ["N", 0.8333, 0.5, 0.4727], ["N", 0.0, 0.8333, 0.4727], ["N", 1.0, 0.3333, 0.4727], ["Ga", 0.1667, 0.6667, 0.4311], ["Ga", 0.3333, 1.0, 0.4311], ["Ga", 0.1667, 0.1667, 0.4311], ["Ga", 0.3333, 0.5, 0.4311], ["Ga", 0.5, 0.8333, 0.4311], ["Ga", 0.5, 0.3333, 0.4311], ["Ga", 0.6667, 0.6667, 0.4311], ["Ga", 0.8333, 1.0, 0.4311], ["Ga", 0.6667, 0.1667, 0.4311], ["Ga", 0.8333, 0.5, 0.4311], ["Ga", 0.0, 0.8333, 0.4311], ["Ga", 1.0, 0.3333, 0.4311], ["N", 0.0, 0.5, 0.4174], ["N", 0.1667, 0.8333, 0.4174], ["N", 0.0, 0.0, 0.4174], ["N", 0.1667, 0.3333, 0.4174], ["N", 0.3333, 0.6667, 0.4174], ["N", 0.3333, 0.1667, 0.4174], ["N", 0.5, 0.5, 0.4174], ["N", 0.6667, 0.8333, 0.4174], ["N", 0.5, 0.0, 0.4174], ["N", 0.6667, 0.3333, 0.4174], ["N", 0.8333, 0.6667, 0.4174], ["N", 0.8333, 0.1667, 0.4174], ["Ga", 0.0, 0.5, 0.3758], ["Ga", 0.1667, 0.8333, 0.3758], ["Ga", 0.0, 0.0, 0.3758], ["Ga", 0.1667, 0.3333, 0.3758], ["Ga", 0.3333, 0.6667, 0.3758], ["Ga", 0.3333, 0.1667, 0.3758], ["Ga", 0.5, 0.5, 0.3758], ["Ga", 0.6667, 0.8333, 0.3758], ["Ga", 0.5, 0.0, 0.3758], ["Ga", 0.6667, 0.3333, 0.3758], ["Ga", 0.8333, 0.6667, 0.3758], ["Ga", 0.8333, 0.1667, 0.3758], ["N", 0.1667, 0.6667, 0.3622], ["N", 0.3333, 1.0, 0.3622], ["N", 0.1667, 0.1667, 0.3622], ["N", 0.3333, 0.5, 0.3622], ["N", 0.5, 0.8333, 0.3622], ["N", 0.5, 0.3333, 0.3622], ["N", 0.6667, 0.6667, 0.3622], ["N", 0.8333, 1.0, 0.3622], ["N", 0.6667, 0.1667, 0.3622], ["N", 0.8333, 0.5, 0.3622], ["N", 0.0, 0.8333, 0.3622], ["N", 1.0, 0.3333, 0.3622], ["H", 0.3333, 1.0, 0.3405], ["H", 0.1667, 0.1667, 0.3405], ["H", 0.3333, 0.5, 0.3405], ["H", 0.5, 0.8333, 0.3405], ["H", 0.6667, 0.6667, 0.3405], ["H", 0.6667, 0.1667, 0.3405], ["H", 0.8333, 0.5, 0.3405], ["H", 0.0, 0.8333, 0.3405], ["H", 1.0, 0.3333, 0.3405], ["Ga", 0.9956, 0.4952, 0.9999], ["Ga", 0.1642, 0.8304, 0.9995], ["Ga", 0.0096, 0.9988, 0.9996], ["Ga", 0.1664, 0.3293, 0.0005], ["Ga", 0.3325, 0.6642, 0.0007], ["Ga", 0.3358, 0.1681, 0.0013], ["Ga", 0.5002, 0.4995, 0.0013], ["Ga", 0.6681, 0.834, 0.0006], ["Ga", 0.4985, 0.9968, 0.0006], ["Ga", 0.6648, 0.3342, 0.0013], ["Ga", 0.8302, 0.665, 1.0], ["Ga", 0.8352, 0.1683, 0.0008], ["N", 0.1641, 0.6635, 0.0125], ["N", 0.3324, 0.998, 0.0132], ["N", 0.1686, 0.1651, 0.0148], ["N", 0.3319, 0.4977, 0.0135], ["N", 0.4994, 0.8298, 0.0141], ["N", 0.5007, 0.3339, 0.0151], ["N", 0.6651, 0.6675, 0.0142], ["N", 0.8398, 0.0012, 0.0123], ["N", 0.6658, 0.1661, 0.0139], ["N", 0.832, 0.5006, 0.0139], ["N", 0.998, 0.8294, 0.0138], ["N", 0.0013, 0.3323, 0.014], ["Ga", 0.1661, 0.6663, 0.0548], ["Ga", 0.3332, 0.9997, 0.055], ["Ga", 0.1668, 0.1664, 0.0556], ["Ga", 0.3331, 0.4995, 0.0552], ["Ga", 0.5001, 0.8327, 0.0554], ["Ga", 0.5002, 0.3334, 0.0559], ["Ga", 0.6668, 0.6669, 0.0554], ["Ga", 0.8349, 0.0003, 0.0548], ["Ga", 0.6665, 0.1667, 0.0553], ["Ga", 0.8333, 0.5005, 0.0553], ["Ga", 0.9997, 0.8329, 0.0551], ["Ga", 0.0004, 0.3334, 0.0553], ["N", 0.0, 0.5, 0.0689], ["N", 0.1667, 0.8333, 0.0689], ["N", 0.0, 0.0, 0.0689], ["N", 0.1667, 0.3333, 0.0689], ["N", 0.3333, 0.6667, 0.0689], ["N", 0.3333, 0.1667, 0.0689], ["N", 0.5, 0.5, 0.0689], ["N", 0.6667, 0.8333, 0.0689], ["N", 0.5, 0.0, 0.0689], ["N", 0.6667, 0.3333, 0.0689], ["N", 0.8333, 0.6667, 0.0689], ["N", 0.8333, 0.1667, 0.0689], ["Ga", 0.0, 0.5, 0.1105], ["Ga", 0.1667, 0.8333, 0.1105], ["Ga", 0.0, 0.0, 0.1105], ["Ga", 0.1667, 0.3333, 0.1105], ["Ga", 0.3333, 0.6667, 0.1105], ["Ga", 0.3333, 0.1667, 0.1105], ["Ga", 0.5, 0.5, 0.1105], ["Ga", 0.6667, 0.8333, 0.1105], ["Ga", 0.5, 0.0, 0.1105], ["Ga", 0.6667, 0.3333, 0.1105], ["Ga", 0.8333, 0.6667, 0.1105], ["Ga", 0.8333, 0.1667, 0.1105], ["N", 0.1667, 0.6667, 0.1241], ["N", 0.3333, 1.0, 0.1241], ["N", 0.1667, 0.1667, 0.1241], ["N", 0.3333, 0.5, 0.1241], ["N", 0.5, 0.8333, 0.1241], ["N", 0.5, 0.3333, 0.1241], ["N", 0.6667, 0.6667, 0.1241], ["N", 0.8333, 1.0, 0.1241], ["N", 0.6667, 0.1667, 0.1241], ["N", 0.8333, 0.5, 0.1241], ["N", 0.0, 0.8333, 0.1241], ["N", 1.0, 0.3333, 0.1241], ["Ga", 0.1667, 0.6667, 0.1657], ["Ga", 0.3333, 1.0, 0.1657], ["Ga", 0.1667, 0.1667, 0.1657], ["Ga", 0.3333, 0.5, 0.1657], ["Ga", 0.5, 0.8333, 0.1657], ["Ga", 0.5, 0.3333, 0.1657], ["Ga", 0.6667, 0.6667, 0.1657], ["Ga", 0.8333, 1.0, 0.1657], ["Ga", 0.6667, 0.1667, 0.1657], ["Ga", 0.8333, 0.5, 0.1657], ["Ga", 0.0, 0.8333, 0.1657], ["Ga", 1.0, 0.3333, 0.1657], ["N", 0.0, 0.5, 0.1793], ["N", 0.1667, 0.8333, 0.1793], ["N", 0.0, 0.0, 0.1793], ["N", 0.1667, 0.3333, 0.1793], ["N", 0.3333, 0.6667, 0.1793], ["N", 0.3333, 0.1667, 0.1793], ["N", 0.5, 0.5, 0.1793], ["N", 0.6667, 0.8333, 0.1793], ["N", 0.5, 0.0, 0.1793], ["N", 0.6667, 0.3333, 0.1793], ["N", 0.8333, 0.6667, 0.1793], ["N", 0.8333, 0.1667, 0.1793], ["Ga", 0.0, 0.5, 0.221], ["Ga", 0.1667, 0.8333, 0.221], ["Ga", 0.0, 0.0, 0.221], ["Ga", 0.1667, 0.3333, 0.221], ["Ga", 0.3333, 0.6667, 0.221], ["Ga", 0.3333, 0.1667, 0.221], ["Ga", 0.5, 0.5, 0.221], ["Ga", 0.6667, 0.8333, 0.221], ["Ga", 0.5, 0.0, 0.221], ["Ga", 0.6667, 0.3333, 0.221], ["Ga", 0.8333, 0.6667, 0.221], ["Ga", 0.8333, 0.1667, 0.221], ["N", 0.1667, 0.6667, 0.2346], ["N", 0.3333, 1.0, 0.2346], ["N", 0.1667, 0.1667, 0.2346], ["N", 0.3333, 0.5, 0.2346], ["N", 0.5, 0.8333, 0.2346], ["N", 0.5, 0.3333, 0.2346], ["N", 0.6667, 0.6667, 0.2346], ["N", 0.8333, 1.0, 0.2346], ["N", 0.6667, 0.1667, 0.2346], ["N", 0.8333, 0.5, 0.2346], ["N", 0.0, 0.8333, 0.2346], ["N", 1.0, 0.3333, 0.2346], ["H", 0.3333, 1.0, 0.2563], ["H", 0.1667, 0.1667, 0.2563], ["H", 0.3333, 0.5, 0.2563], ["H", 0.5, 0.8333, 0.2563], ["H", 0.6667, 0.6667, 0.2563], ["H", 0.6667, 0.1667, 0.2563], ["H", 0.8333, 0.5, 0.2563], ["H", 0.0, 0.8333, 0.2563], ["H", 1.0, 0.3333, 0.2563], ["B", 0.368, 0.0131, 0.7977], ["O", 0.3717, 0.9599, 0.7717], ["Ti", 0.796, 0.3292, 0.9421], ["O", 0.5105, 0.8548, 0.7777], ["B", 0.7494, 0.2296, 0.8441], ["O", 0.0133, 0.1343, 0.9153], ["O", 0.5811, 0.6327, 0.9107], ["O", 0.5203, 0.537, 0.6348], ["O", 0.6319, 0.4528, 0.9046], ["O", 0.3726, 0.706, 0.6379], ["O", 0.2354, 0.1239, 0.7258], ["B", 0.1403, 0.9361, 0.9477], ["O", 0.6929, 0.9646, 0.9059], ["B", 0.1927, 0.6152, 0.7289], ["O", 0.3036, 0.7489, 0.8239], ["O", 0.8552, 0.7101, 0.6348], ["O", 0.7002, 0.2509, 0.6763], ["Ti", 0.7197, 0.7311, 0.9381], ["Ti", 0.8506, 0.5695, 0.8319], ["O", 0.6474, 0.1548, 0.9207], ["O", 0.8883, 0.2894, 0.8478], ["Ti", 0.3106, 0.7149, 0.8677], ["O", 0.6609, 0.1019, 0.8556], ["O", 0.4418, 0.1337, 0.8819], ["Ti", 0.0338, 0.4986, 0.7826], ["O", 0.4694, 0.2969, 0.8234], ["B", 0.7741, 0.4766, 0.764], ["O", 0.6818, 0.8514, 0.9603], ["O", 0.8462, 0.4188, 0.7765], ["O", 0.174, 0.0639, 0.8654], ["O", 0.7941, 0.2045, 0.6367], ["O", 0.5577, 0.5073, 0.7262], ["O", 0.5599, 0.6694, 0.6934], ["O", 0.5136, 0.496, 0.9621], ["O", 0.422, 0.557, 0.8115], ["O", 0.3131, 0.4454, 0.6714], ["O", 0.7999, 0.1856, 0.722], ["O", 0.0152, 0.4901, 0.6368], ["O", 0.219, 0.751, 0.7321], ["B", 0.0261, 0.5016, 0.6651], ["O", 0.6328, 0.7395, 0.7415], ["O", 0.228, 0.3363, 0.7307], ["O", 0.1006, 0.2564, 0.6323], ["O", 0.2876, 0.6414, 0.9087], ["Ti", 0.5549, 0.0582, 0.8875], ["O", 0.8582, 0.8401, 0.9138], ["O", 0.0065, 0.5549, 0.8234], ["O", 0.9607, 0.7528, 0.8185], ["O", 0.5286, 0.5146, 0.8658], ["Ti", 0.8711, 0.993, 0.8963], ["O", 0.2432, 0.9604, 0.8115], ["O", 0.8393, 0.8565, 0.6701], ["B", 0.5759, 0.5372, 0.8924], ["O", 0.0105, 0.3801, 0.6815], ["O", 0.1011, 0.5114, 0.7466], ["O", 0.5758, 0.0444, 0.7439], ["O", 0.9432, 0.4461, 0.9627], ["Ti", 0.5176, 0.4794, 0.8279], ["O", 0.5076, 0.9662, 0.9625], ["O", 0.4789, 0.7525, 0.8557], ["Ti", 0.7051, 0.8641, 0.7712], ["O", 0.7759, 0.0472, 0.762], ["Ti", 0.1542, 0.7768, 0.8238], ["B", 0.4895, 0.9521, 0.764], ["B", 0.5482, 0.235, 0.8217], ["B", 0.7472, 0.902, 0.6626], ["O", 0.1209, 0.7072, 0.7801], ["O", 0.0783, 0.0069, 0.9615], ["O", 0.8316, 0.4267, 0.9086], ["B", 0.4006, 0.8419, 0.6484], ["O", 0.3009, 0.1675, 0.6351], ["O", 0.8059, 0.1643, 0.9612], ["Ti", 0.4654, 0.6146, 0.6596], ["Ti", 0.1872, 0.3999, 0.6983], ["O", 0.8153, 0.5553, 0.8699], ["O", 0.653, 0.3363, 0.9609], ["O", 0.8363, 0.6181, 0.7608], ["O", 0.3925, 0.8944, 0.8913], ["O", 0.054, 0.6191, 0.6801], ["O", 0.4038, 0.3047, 0.7528], ["O", 0.1184, 0.1639, 0.6878], ["Ti", 0.1688, 0.8109, 0.6729], ["B", 0.085, 0.1116, 0.8572], ["O", 0.3551, 0.202, 0.9625], ["O", 0.4948, 0.1055, 0.81], ["Ti", 0.1741, 0.1885, 0.9366], ["B", 0.3048, 0.6446, 0.9348], ["B", 0.1617, 0.7861, 0.7543], ["O", 0.1464, 0.964, 0.6864], ["O", 0.6607, 0.809, 0.8089], ["B", 0.1632, 0.078, 0.7011], ["O", 0.1523, 0.2921, 0.9623], ["O", 0.6553, 0.8342, 0.6401], ["B", 0.7179, 0.0932, 0.7424], ["O", 0.6427, 0.3098, 0.6327], ["O", 0.0918, 0.3933, 0.801], ["Ti", 0.9577, 0.7847, 0.7769], ["O", 0.4733, 0.9612, 0.6341], ["O", 0.3222, 0.6445, 0.9614], ["O", 0.2585, 0.5834, 0.7086], ["O", 0.159, 0.8388, 0.9605], ["Ti", 0.2618, 0.9862, 0.884], ["O", 0.1575, 0.8234, 0.6362], ["O", 0.3387, 0.3139, 0.9179], ["O", 0.6379, 0.3892, 0.7577], ["Ti", 0.4784, 0.7415, 0.8157], ["B", 0.7625, 0.4769, 0.8938], ["Ti", 0.1407, 0.1384, 0.649], ["B", 0.2865, 0.2565, 0.7363], ["Ti", 0.0767, 0.3747, 0.8394], ["O", 0.9425, 0.0211, 0.861], ["B", 0.7068, 0.2543, 0.6468], ["O", 0.6928, 0.5498, 0.8152], ["O", 0.8069, 0.6743, 0.9614], ["O", 0.1305, 0.2443, 0.8481], ["Ti", 0.6607, 0.0126, 0.9428], ["Ti", 0.4838, 0.3496, 0.9411], ["O", 0.1022, 0.8666, 0.7513], ["B", 0.5849, 0.6408, 0.7206], ["O", 0.7553, 0.0114, 0.677], ["O", 0.9948, 0.9639, 0.6328], ["O", 0.8832, 0.8893, 0.7751], ["O", 0.1908, 0.9917, 0.9209], ["B", 0.5351, 0.406, 0.7453], ["O", 0.6893, 0.3035, 0.8316], ["O", 0.1771, 0.805, 0.8631], ["O", 0.1894, 0.5281, 0.86], ["B", 0.8948, 0.8344, 0.6459], ["O", 0.3454, 0.8391, 0.6747], ["Ti", 0.8251, 0.198, 0.6839]]}, "structure_after_r2scan": {"lattice_angstrom": [[9.567, 5.524, 0.0], [-9.567, 5.524, 0.0], [0.0, 0.0, 47.015]], "sites_fractional": [["Ga", 0.0014, 0.5016, 0.5986], ["Ga", 0.1664, 0.8353, 0.5967], ["Ga", 0.9983, 0.9971, 0.5925], ["Ga", 0.1585, 0.3268, 0.5962], ["Ga", 0.3367, 0.6708, 0.5973], ["Ga", 0.3332, 0.1681, 0.5965], ["Ga", 0.5024, 0.5034, 0.5968], ["Ga", 0.6668, 0.8355, 0.5993], ["Ga", 0.499, 0.9983, 0.5958], ["Ga", 0.6639, 0.3328, 0.5946], ["Ga", 0.8358, 0.6697, 0.5964], ["Ga", 0.8293, 0.1742, 0.5986], ["N", 0.1688, 0.6681, 0.5842], ["N", 0.3329, 0.0013, 0.5831], ["N", 0.1658, 0.1652, 0.5815], ["N", 0.3293, 0.4986, 0.585], ["N", 0.5027, 0.832, 0.5828], ["N", 0.4976, 0.3363, 0.5829], ["N", 0.6689, 0.6715, 0.5834], ["N", 0.8309, 0.0048, 0.5848], ["N", 0.6628, 0.1643, 0.582], ["N", 0.8354, 0.5023, 0.5839], ["N", 0.0018, 0.832, 0.5812], ["N", 0.9965, 0.335, 0.5832], ["Ga", 0.1669, 0.6666, 0.5422], ["Ga", 0.3332, 0.0002, 0.5417], ["Ga", 0.1673, 0.1669, 0.5408], ["Ga", 0.3326, 0.4999, 0.5423], ["Ga", 0.5009, 0.8331, 0.5417], ["Ga", 0.4993, 0.3337, 0.5415], ["Ga", 0.6673, 0.6681, 0.542], ["Ga", 0.8314, 0.0008, 0.5423], ["Ga", 0.6663, 0.1658, 0.5413], ["Ga", 0.8346, 0.5009, 0.542], ["Ga", 0.0005, 0.8325, 0.5406], ["Ga", 0.9989, 0.3334, 0.542], ["N", 0.0, 0.5, 0.5279], ["N", 0.1667, 0.8333, 0.5279], ["N", 0.0, 0.0, 0.5279], ["N", 0.1667, 0.3333, 0.5279], ["N", 0.3333, 0.6667, 0.5279], ["N", 0.3333, 0.1667, 0.5279], ["N", 0.5, 0.5, 0.5279], ["N", 0.6667, 0.8333, 0.5279], ["N", 0.5, 0.0, 0.5279], ["N", 0.6667, 0.3333, 0.5279], ["N", 0.8333, 0.6667, 0.5279], ["N", 0.8333, 0.1667, 0.5279], ["Ga", 0.0, 0.5, 0.4863], ["Ga", 0.1667, 0.8333, 0.4863], ["Ga", 0.0, 0.0, 0.4863], ["Ga", 0.1667, 0.3333, 0.4863], ["Ga", 0.3333, 0.6667, 0.4863], ["Ga", 0.3333, 0.1667, 0.4863], ["Ga", 0.5, 0.5, 0.4863], ["Ga", 0.6667, 0.8333, 0.4863], ["Ga", 0.5, 0.0, 0.4863], ["Ga", 0.6667, 0.3333, 0.4863], ["Ga", 0.8333, 0.6667, 0.4863], ["Ga", 0.8333, 0.1667, 0.4863], ["N", 0.1667, 0.6667, 0.4727], ["N", 0.3333, 1.0, 0.4727], ["N", 0.1667, 0.1667, 0.4727], ["N", 0.3333, 0.5, 0.4727], ["N", 0.5, 0.8333, 0.4727], ["N", 0.5, 0.3333, 0.4727], ["N", 0.6667, 0.6667, 0.4727], ["N", 0.8333, 1.0, 0.4727], ["N", 0.6667, 0.1667, 0.4727], ["N", 0.8333, 0.5, 0.4727], ["N", 0.0, 0.8333, 0.4727], ["N", 1.0, 0.3333, 0.4727], ["Ga", 0.1667, 0.6667, 0.4311], ["Ga", 0.3333, 1.0, 0.4311], ["Ga", 0.1667, 0.1667, 0.4311], ["Ga", 0.3333, 0.5, 0.4311], ["Ga", 0.5, 0.8333, 0.4311], ["Ga", 0.5, 0.3333, 0.4311], ["Ga", 0.6667, 0.6667, 0.4311], ["Ga", 0.8333, 1.0, 0.4311], ["Ga", 0.6667, 0.1667, 0.4311], ["Ga", 0.8333, 0.5, 0.4311], ["Ga", 0.0, 0.8333, 0.4311], ["Ga", 1.0, 0.3333, 0.4311], ["N", 0.0, 0.5, 0.4174], ["N", 0.1667, 0.8333, 0.4174], ["N", 0.0, 0.0, 0.4174], ["N", 0.1667, 0.3333, 0.4174], ["N", 0.3333, 0.6667, 0.4174], ["N", 0.3333, 0.1667, 0.4174], ["N", 0.5, 0.5, 0.4174], ["N", 0.6667, 0.8333, 0.4174], ["N", 0.5, 0.0, 0.4174], ["N", 0.6667, 0.3333, 0.4174], ["N", 0.8333, 0.6667, 0.4174], ["N", 0.8333, 0.1667, 0.4174], ["Ga", 0.0, 0.5, 0.3758], ["Ga", 0.1667, 0.8333, 0.3758], ["Ga", 0.0, 0.0, 0.3758], ["Ga", 0.1667, 0.3333, 0.3758], ["Ga", 0.3333, 0.6667, 0.3758], ["Ga", 0.3333, 0.1667, 0.3758], ["Ga", 0.5, 0.5, 0.3758], ["Ga", 0.6667, 0.8333, 0.3758], ["Ga", 0.5, 0.0, 0.3758], ["Ga", 0.6667, 0.3333, 0.3758], ["Ga", 0.8333, 0.6667, 0.3758], ["Ga", 0.8333, 0.1667, 0.3758], ["N", 0.1667, 0.6667, 0.3622], ["N", 0.3333, 1.0, 0.3622], ["N", 0.1667, 0.1667, 0.3622], ["N", 0.3333, 0.5, 0.3622], ["N", 0.5, 0.8333, 0.3622], ["N", 0.5, 0.3333, 0.3622], ["N", 0.6667, 0.6667, 0.3622], ["N", 0.8333, 1.0, 0.3622], ["N", 0.6667, 0.1667, 0.3622], ["N", 0.8333, 0.5, 0.3622], ["N", 0.0, 0.8333, 0.3622], ["N", 1.0, 0.3333, 0.3622], ["H", 0.3333, 1.0, 0.3405], ["H", 0.1667, 0.1667, 0.3405], ["H", 0.3333, 0.5, 0.3405], ["H", 0.5, 0.8333, 0.3405], ["H", 0.6667, 0.6667, 0.3405], ["H", 0.6667, 0.1667, 0.3405], ["H", 0.8333, 0.5, 0.3405], ["H", 0.0, 0.8333, 0.3405], ["H", 1.0, 0.3333, 0.3405], ["Ga", 0.9954, 0.4961, 0.9994], ["Ga", 0.1642, 0.8326, 0.999], ["Ga", 0.0086, 0.0002, 0.9997], ["Ga", 0.1665, 0.3308, 0.0004], ["Ga", 0.3325, 0.6646, 0.0018], ["Ga", 0.3355, 0.1686, 0.0011], ["Ga", 0.4995, 0.4997, 0.0013], ["Ga", 0.6678, 0.834, 0.0], ["Ga", 0.498, 0.9963, 0.0002], ["Ga", 0.6649, 0.3348, 0.0009], ["Ga", 0.8299, 0.6663, 0.9992], ["Ga", 0.8344, 0.1684, 0.0004], ["N", 0.1636, 0.6651, 0.0124], ["N", 0.3327, 0.9986, 0.0131], ["N", 0.1687, 0.1661, 0.0147], ["N", 0.3319, 0.4977, 0.0142], ["N", 0.5003, 0.8307, 0.0142], ["N", 0.501, 0.3342, 0.0149], ["N", 0.6653, 0.6681, 0.0139], ["N", 0.8389, 0.0019, 0.0122], ["N", 0.6654, 0.1663, 0.0135], ["N", 0.8319, 0.5018, 0.0136], ["N", 0.9977, 0.8305, 0.0136], ["N", 0.0004, 0.3328, 0.0137], ["Ga", 0.1656, 0.6666, 0.0547], ["Ga", 0.3332, 0.9998, 0.0549], ["Ga", 0.1669, 0.1666, 0.0555], ["Ga", 0.3331, 0.4992, 0.0555], ["Ga", 0.5005, 0.8331, 0.0554], ["Ga", 0.5002, 0.3334, 0.0558], ["Ga", 0.6668, 0.6671, 0.0552], ["Ga", 0.8347, 0.0005, 0.0546], ["Ga", 0.6663, 0.1667, 0.0551], ["Ga", 0.8331, 0.5007, 0.055], ["Ga", 0.9994, 0.8328, 0.0549], ["Ga", 0.0003, 0.3335, 0.0551], ["N", 0.0, 0.5, 0.0689], ["N", 0.1667, 0.8333, 0.0689], ["N", 0.0, 0.0, 0.0689], ["N", 0.1667, 0.3333, 0.0689], ["N", 0.3333, 0.6667, 0.0689], ["N", 0.3333, 0.1667, 0.0689], ["N", 0.5, 0.5, 0.0689], ["N", 0.6667, 0.8333, 0.0689], ["N", 0.5, 0.0, 0.0689], ["N", 0.6667, 0.3333, 0.0689], ["N", 0.8333, 0.6667, 0.0689], ["N", 0.8333, 0.1667, 0.0689], ["Ga", 0.0, 0.5, 0.1105], ["Ga", 0.1667, 0.8333, 0.1105], ["Ga", 0.0, 0.0, 0.1105], ["Ga", 0.1667, 0.3333, 0.1105], ["Ga", 0.3333, 0.6667, 0.1105], ["Ga", 0.3333, 0.1667, 0.1105], ["Ga", 0.5, 0.5, 0.1105], ["Ga", 0.6667, 0.8333, 0.1105], ["Ga", 0.5, 0.0, 0.1105], ["Ga", 0.6667, 0.3333, 0.1105], ["Ga", 0.8333, 0.6667, 0.1105], ["Ga", 0.8333, 0.1667, 0.1105], ["N", 0.1667, 0.6667, 0.1241], ["N", 0.3333, 1.0, 0.1241], ["N", 0.1667, 0.1667, 0.1241], ["N", 0.3333, 0.5, 0.1241], ["N", 0.5, 0.8333, 0.1241], ["N", 0.5, 0.3333, 0.1241], ["N", 0.6667, 0.6667, 0.1241], ["N", 0.8333, 1.0, 0.1241], ["N", 0.6667, 0.1667, 0.1241], ["N", 0.8333, 0.5, 0.1241], ["N", 0.0, 0.8333, 0.1241], ["N", 1.0, 0.3333, 0.1241], ["Ga", 0.1667, 0.6667, 0.1657], ["Ga", 0.3333, 1.0, 0.1657], ["Ga", 0.1667, 0.1667, 0.1657], ["Ga", 0.3333, 0.5, 0.1657], ["Ga", 0.5, 0.8333, 0.1657], ["Ga", 0.5, 0.3333, 0.1657], ["Ga", 0.6667, 0.6667, 0.1657], ["Ga", 0.8333, 1.0, 0.1657], ["Ga", 0.6667, 0.1667, 0.1657], ["Ga", 0.8333, 0.5, 0.1657], ["Ga", 0.0, 0.8333, 0.1657], ["Ga", 1.0, 0.3333, 0.1657], ["N", 0.0, 0.5, 0.1793], ["N", 0.1667, 0.8333, 0.1793], ["N", 0.0, 0.0, 0.1793], ["N", 0.1667, 0.3333, 0.1793], ["N", 0.3333, 0.6667, 0.1793], ["N", 0.3333, 0.1667, 0.1793], ["N", 0.5, 0.5, 0.1793], ["N", 0.6667, 0.8333, 0.1793], ["N", 0.5, 0.0, 0.1793], ["N", 0.6667, 0.3333, 0.1793], ["N", 0.8333, 0.6667, 0.1793], ["N", 0.8333, 0.1667, 0.1793], ["Ga", 0.0, 0.5, 0.221], ["Ga", 0.1667, 0.8333, 0.221], ["Ga", 0.0, 0.0, 0.221], ["Ga", 0.1667, 0.3333, 0.221], ["Ga", 0.3333, 0.6667, 0.221], ["Ga", 0.3333, 0.1667, 0.221], ["Ga", 0.5, 0.5, 0.221], ["Ga", 0.6667, 0.8333, 0.221], ["Ga", 0.5, 0.0, 0.221], ["Ga", 0.6667, 0.3333, 0.221], ["Ga", 0.8333, 0.6667, 0.221], ["Ga", 0.8333, 0.1667, 0.221], ["N", 0.1667, 0.6667, 0.2346], ["N", 0.3333, 1.0, 0.2346], ["N", 0.1667, 0.1667, 0.2346], ["N", 0.3333, 0.5, 0.2346], ["N", 0.5, 0.8333, 0.2346], ["N", 0.5, 0.3333, 0.2346], ["N", 0.6667, 0.6667, 0.2346], ["N", 0.8333, 1.0, 0.2346], ["N", 0.6667, 0.1667, 0.2346], ["N", 0.8333, 0.5, 0.2346], ["N", 0.0, 0.8333, 0.2346], ["N", 1.0, 0.3333, 0.2346], ["H", 0.3333, 1.0, 0.2563], ["H", 0.1667, 0.1667, 0.2563], ["H", 0.3333, 0.5, 0.2563], ["H", 0.5, 0.8333, 0.2563], ["H", 0.6667, 0.6667, 0.2563], ["H", 0.6667, 0.1667, 0.2563], ["H", 0.8333, 0.5, 0.2563], ["H", 0.0, 0.8333, 0.2563], ["H", 1.0, 0.3333, 0.2563], ["B", 0.3562, 0.0121, 0.7974], ["O", 0.3528, 0.9432, 0.7712], ["Ti", 0.7976, 0.3296, 0.9418], ["O", 0.5047, 0.8513, 0.7774], ["B", 0.7397, 0.2383, 0.8434], ["O", 0.0141, 0.1445, 0.9145], ["O", 0.5926, 0.634, 0.9101], ["O", 0.5212, 0.5435, 0.6351], ["O", 0.6321, 0.4471, 0.904], ["O", 0.3768, 0.7121, 0.6379], ["O", 0.2326, 0.126, 0.7259], ["B", 0.1354, 0.9429, 0.9479], ["O", 0.6984, 0.9613, 0.9069], ["B", 0.1849, 0.6236, 0.7317], ["O", 0.3224, 0.775, 0.8297], ["O", 0.8546, 0.7097, 0.6345], ["O", 0.6996, 0.2499, 0.6759], ["Ti", 0.7312, 0.7435, 0.9364], ["Ti", 0.8463, 0.563, 0.8293], ["O", 0.641, 0.1519, 0.9205], ["O", 0.8796, 0.3069, 0.8459], ["Ti", 0.3389, 0.7179, 0.8698], ["O", 0.6566, 0.1125, 0.8559], ["O", 0.4308, 0.1421, 0.8812], ["Ti", 0.0399, 0.5262, 0.7858], ["O", 0.4609, 0.3022, 0.8191], ["B", 0.7786, 0.5239, 0.7692], ["O", 0.6838, 0.854, 0.9601], ["O", 0.8482, 0.4802, 0.7884], ["O", 0.1603, 0.0865, 0.8665], ["O", 0.7955, 0.2051, 0.6364], ["O", 0.5642, 0.5323, 0.7276], ["O", 0.5664, 0.69, 0.6938], ["O", 0.5081, 0.4914, 0.9624], ["O", 0.4257, 0.5673, 0.8101], ["O", 0.3167, 0.4623, 0.6722], ["O", 0.7894, 0.1843, 0.7222], ["O", 0.016, 0.4924, 0.637], ["O", 0.2374, 0.7636, 0.7359], ["B", 0.0272, 0.5049, 0.6653], ["O", 0.6519, 0.7702, 0.7411], ["O", 0.2378, 0.3447, 0.7309], ["O", 0.1051, 0.2555, 0.6325], ["O", 0.3201, 0.6531, 0.9102], ["Ti", 0.5438, 0.0695, 0.887], ["O", 0.873, 0.8484, 0.9125], ["O", 0.03, 0.5752, 0.8279], ["O", 0.9606, 0.7517, 0.8185], ["O", 0.5154, 0.4991, 0.8668], ["Ti", 0.8743, 0.9991, 0.8961], ["O", 0.2374, 0.966, 0.8121], ["O", 0.8422, 0.8581, 0.6699], ["B", 0.5756, 0.5309, 0.8924], ["O", 0.011, 0.3837, 0.6817], ["O", 0.0772, 0.5256, 0.7482], ["O", 0.5629, 0.0366, 0.7434], ["O", 0.9436, 0.4497, 0.9621], ["Ti", 0.5119, 0.4826, 0.8284], ["O", 0.5036, 0.961, 0.9622], ["O", 0.498, 0.7419, 0.856], ["Ti", 0.7207, 0.8849, 0.7724], ["O", 0.7688, 0.0649, 0.7648], ["Ti", 0.1564, 0.7824, 0.8285], ["B", 0.4805, 0.9415, 0.7632], ["B", 0.5379, 0.2386, 0.8185], ["B", 0.7518, 0.9054, 0.6625], ["O", 0.1434, 0.7247, 0.7844], ["O", 0.0717, 0.0118, 0.9613], ["O", 0.8309, 0.4195, 0.9074], ["B", 0.4027, 0.8471, 0.6482], ["O", 0.2995, 0.1632, 0.6349], ["O", 0.8048, 0.165, 0.9607], ["Ti", 0.4714, 0.6252, 0.6601], ["Ti", 0.1891, 0.405, 0.699], ["O", 0.8088, 0.5401, 0.8676], ["O", 0.655, 0.3377, 0.9607], ["O", 0.8445, 0.6589, 0.7611], ["O", 0.3995, 0.8966, 0.888], ["O", 0.0564, 0.6245, 0.6797], ["O", 0.4206, 0.309, 0.7483], ["O", 0.1247, 0.1761, 0.6878], ["Ti", 0.1689, 0.8159, 0.6726], ["B", 0.0717, 0.1322, 0.8566], ["O", 0.3547, 0.198, 0.9623], ["O", 0.4871, 0.1097, 0.8062], ["Ti", 0.1725, 0.195, 0.9363], ["B", 0.3194, 0.6466, 0.9365], ["B", 0.2058, 0.8231, 0.7597], ["O", 0.1451, 0.9739, 0.6848], ["O", 0.6695, 0.826, 0.8092], ["B", 0.1634, 0.0853, 0.7009], ["O", 0.1555, 0.3, 0.9622], ["O", 0.6612, 0.8414, 0.6397], ["B", 0.7073, 0.0961, 0.7431], ["O", 0.6449, 0.3113, 0.6324], ["O", 0.1011, 0.4191, 0.8017], ["Ti", 0.9781, 0.8175, 0.7791], ["O", 0.4754, 0.9661, 0.6339], ["O", 0.3208, 0.635, 0.9631], ["O", 0.243, 0.5806, 0.7116], ["O", 0.1573, 0.8465, 0.9602], ["Ti", 0.2442, 0.0033, 0.8834], ["O", 0.1582, 0.8264, 0.636], ["O", 0.3394, 0.3159, 0.918], ["O", 0.6494, 0.4257, 0.7612], ["Ti", 0.4857, 0.7498, 0.8162], ["B", 0.7605, 0.4687, 0.8925], ["Ti", 0.1405, 0.1339, 0.6493], ["B", 0.295, 0.2626, 0.7351], ["Ti", 0.0722, 0.3978, 0.8401], ["O", 0.9299, 0.04, 0.8594], ["B", 0.708, 0.254, 0.6464], ["O", 0.6883, 0.5653, 0.8169], ["O", 0.8067, 0.6776, 0.9607], ["O", 0.1208, 0.2632, 0.8465], ["Ti", 0.6583, 0.012, 0.9424], ["Ti", 0.4831, 0.3483, 0.9416], ["O", 0.1224, 0.8838, 0.7545], ["B", 0.5957, 0.6661, 0.7211], ["O", 0.7624, 0.0165, 0.677], ["O", 0.9939, 0.9636, 0.6321], ["O", 0.9043, 0.924, 0.7761], ["O", 0.1857, 0.0014, 0.9211], ["B", 0.5458, 0.4288, 0.7455], ["O", 0.6749, 0.3049, 0.8296], ["O", 0.1597, 0.8298, 0.8654], ["O", 0.1957, 0.5402, 0.8624], ["B", 0.8951, 0.8343, 0.6455], ["O", 0.3444, 0.8434, 0.6743], ["Ti", 0.8254, 0.2002, 0.6845]]}, "definitions": "The barrier for holes is the channel's valence edge less the insulator's, and that for electrons is the insulator's conduction edge less the channel's. By our own rule, the glass's valence edge passes over one filled level for every 20 anions, which in oxides usually puts it 0.2 to 0.7 eV under the highest, and with nitrogen can put it further. Its conduction edge passes over up to as many empty levels that are spread over fewer than ten atoms.", "run_times": ["r²SCAN and HSE06 on the channel's crystal (4 atoms): 11 s on 16 vCPUs (Intel Xeon).", "melt, quench and vibrations of the glass with PET-MAD, 6 runs (110 atoms): 1,914 to 2,860 s each on 4 vCPUs (AMD EPYC).", "r²SCAN relaxation of the glass in the DFT code, 6 runs (110 atoms): 242 to 987 s each on 16 vCPUs (AMD EPYC, Intel Xeon).", "levels of the glass in the DFT code, once with HSE06 and twice with dielectric-dependent PBE0, 6 runs (110 atoms): 272 to 730 s each on 16 vCPUs (AMD EPYC, Intel Xeon).", "melt and quench of the insulator on the channel with PET-MAD, 10 runs (298 atoms): 1,290 to 2,021 s each on 16 vCPUs (AMD EPYC).", "r²SCAN relaxation of the stack in the DFT code, 10 runs (388 atoms): 454 to 888 s each on 16 vCPUs (AMD EPYC)."]}